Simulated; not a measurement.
{"formula": "La6Sb5Te", "space_group": "C2/m", "property": "Bader charges", "method": {"name": "r²SCAN+rVV10, with Bader's analysis of the density", "program": "our DFT code", "known_error": "In our tests on over 100 crystals, our DFT code's and VASP's mean charges of an element differed by 0.01 e in the median, and by about 0.3 e at most, in perchlorates, where our DFT code's match a calculation with all the electrons."}, "notes": ["A Bader charge is not an oxidation state: in a salt it's usually smaller, and in an alloy it also counts how the atoms share the space.", "Our own script averages the atoms' charges, and gives any maximum of the density on a bond between two like atoms of a non-metal or metalloid to those atoms.", "Electrons between the atoms, as in an electride, count as an atom's unless the density has a maximum there.", "The values leave out spin–orbit coupling."], "values": {"mean_charges_e": {"La": 1.59, "Sb": -1.64, "Te": -1.34}, "mean_basin_volumes_Å3": {"La": 24.5, "Sb": 44.9, "Te": 43.8}}, "structure": {"cell": {"a": 7.986, "b": 13.818, "c": 7.986, "beta": 109.42}, "sites": [["La", "4i", 0.2462, 0, 0.7524], ["La", "8j", 0.2467, 0.1689, 0.2471], ["Sb", "2a", 0, 0, 0], ["Sb", "4g", 0, 0.3349, 0], ["Sb", "4h", 0, 0.167, 0.5], ["Te", "2d", 0, 0.5, 0.5]], "relaxed_in": "r²SCAN+rVV10", "starting_structure": "a calculated one from the Alexandria database"}, "ground_state": {"method": "r²SCAN+rVV10", "program": "our DFT code", "energy_above_hull_meV_per_atom": 0, "magnetic_order": "none"}, "run_times": {"this_property": ["Our DFT code, r²SCAN+rVV10 single point with Bader charges (12 atoms, 240 k-points): 39 s on 16 vCPUs (AMD EPYC)."]}}